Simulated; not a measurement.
{"formula": "NaTiO(PO4)", "space_group": "Pna2_1", "property": "relaxed structure and formation energy", "method": {"name": "r²SCAN", "program": "dft", "known_error": "On oxides and halides in our tests, it missed measured formation enthalpies by 0.07 eV per atom and volumes by 1% on average. Its competing phases and elements may have used any of our builds. Put on one zero, their energies agreed within 0.13 meV per atom in nine of ten, but about one magnetic run in fifty ended in another state."}, "notes": ["A learned potential took the relaxation's first steps, and DFT finished it. No distortion of lower symmetry was looked for, except any that an order of spins or orbitals brings, so the crystal may be unstable against one.", "The hull is built from a list of measured and predicted phases of these elements, in the same method. Most of those were relaxed by a learned potential and then loosely by DFT, which in a few left the potential's cell as it was.", "In our tests the cohesive energies of 22 transition metals missed by 0.4 eV per atom on average, and a compound carries its elements' errors in proportion.", "A label such as Na1 counts that element's sites, in the structure's order.", "The formation energy is relative to bcc Na, ω-Ti (lower in r²SCAN than its usual form), black P (measured enthalpies usually start from red P or else from white P, which lies higher) and O₂ molecules.", "The relaxed crystal is itself among the listed phases, one from the Materials Project.", "In a wide-gap oxide of Ti, V, Nb, Ta, Mo or W, the gap in r²SCAN is typically 0 to 15% below the measured edge of absorption, by our tests."], "structure": {"cell": {"a": 12.592, "b": 6.273, "c": 10.567}, "sites": [["Na", "4a", 0.1005, 0.2447, 0], ["Na", "4a", 0.1612, 0.7001, 0.2997], ["Ti", "4a", 0.1297, 0.9764, 0.57], ["Ti", "4a", 0.2279, 0.7138, 0.8341], ["P", "4a", 0.0185, 0.1571, 0.3038], ["P", "4a", 0.1836, 0.4722, 0.5678], ["O", "4a", 0.0055, 0.0694, 0.168], ["O", "4a", 0.0268, 0.9726, 0.3979], ["O", "4a", 0.0757, 0.6944, 0.8385], ["O", "4a", 0.1094, 0.2807, 0.5775], ["O", "4a", 0.1168, 0.6654, 0.5294], ["O", "4a", 0.1191, 0.2965, 0.3046], ["O", "4a", 0.2097, 0.9458, 0.7031], ["O", "4a", 0.2297, 0.9437, 0.9653], ["O", "4a", 0.2428, 0.0039, 0.4465], ["O", "4a", 0.2413, 0.5032, 0.6945]], "relaxed_in": "r²SCAN", "before_relaxation": {"source": "a calculated one from the Materials Cloud three-dimensional crystals database, as copied in the data set Massive Atomic Diversity", "space_group": "Pna2_1", "cell": {"a": 12.618, "b": 6.285, "c": 10.57}, "sites": [["Na", "4a", 0.1015, 0.2444, 0], ["Na", "4a", 0.1598, 0.7001, 0.2967], ["Ti", "4a", 0.1298, 0.9759, 0.5678], ["Ti", "4a", 0.2283, 0.7146, 0.832], ["P", "4a", 0.0181, 0.1566, 0.303], ["P", "4a", 0.1833, 0.4718, 0.5663], ["O", "4a", 0.0048, 0.0674, 0.1665], ["O", "4a", 0.0269, 0.9713, 0.3979], ["O", "4a", 0.077, 0.695, 0.8382], ["O", "4a", 0.109, 0.279, 0.5769], ["O", "4a", 0.1159, 0.6659, 0.5277], ["O", "4a", 0.119, 0.2976, 0.3029], ["O", "4a", 0.21, 0.9417, 0.7006], ["O", "4a", 0.2296, 0.9437, 0.9628], ["O", "4a", 0.2415, 0.0061, 0.445], ["O", "4a", 0.2417, 0.503, 0.6938]]}}, "values": {"formation_energy_eV_per_atom": -2.79, "energy_above_hull_meV_per_atom": 18, "cohesive_energy_eV_per_atom": 5.71, "band_gap_eV": 3.73, "gap_is_direct": true, "least_direct_gap_eV": 3.73, "density_g_per_cm3": 2.89, "volume_Å3_per_atom": 13.04, "magnetic_order": "none", "dimensions_of_bonding": 3, "is_polar": true, "nearest_neighbours_Å": {"P–O": 1.53, "Ti–O": 1.74, "Na–O": 2.36}, "neighbours": {"Na1": "5 O at 2.36 to 2.81 Å [3 more O at 3.24 to 3.31 Å]", "Na2": "7 O at 2.50 to 2.75 Å", "Ti1 and Ti2": "6 O at 1.74 to 2.23 Å [TiO₆ octahedron, uneven bonds, angles 77 to 99°]", "P1 and P2": "4 O at 1.53 to 1.55 Å", "O1, O6 and O10": "1 P at 1.54 to 1.55 Å, 1 Ti at 1.99 to 2.02 Å (P–O–Ti 128 to 134°) and 1 Na at 2.41 to 2.59 Å", "O2 and O8": "1 P at 1.53 to 1.55 Å, 1 Ti at 2.00 to 2.23 Å and 2 Na at 2.36 to 2.75 Å", "O3 and O4": "1 P at 1.53 to 1.55 Å and 1 Ti at 1.92 to 1.93 Å (P–O–Ti 134 to 136°)", "O5": "1 P at 1.53 Å, 1 Ti at 2.00 Å (P–O–Ti 132°) and 2 Na at 2.50 and 2.81 Å", "O7": "2 Ti at 1.74 and 2.02 Å (134° apart) and 1 Na at 2.50 Å", "O9": "2 Ti at 1.81 and 1.94 Å (131° apart) and 2 Na at 2.62 and 2.66 Å"}, "shortest_distances_of_other_pairs_Å": {"Na–Ti": 3.3, "Ti–Ti": 3.41, "Na–Na": 3.68}, "lowest_mixture_of_other_formulas": [{"formula": "NaTi2(PO4)3", "space_group": "R-3c", "share_of_atoms": 0.45, "formation_energy_eV_per_atom": -2.778, "structure_is_from": "the Materials Project"}, {"formula": "Na4TiO(PO4)2", "space_group": "Cmme", "share_of_atoms": 0.4, "formation_energy_eV_per_atom": -2.604, "structure_is_from": "the Materials Project"}, {"formula": "TiO2", "space_group": "I4_1/amd", "share_of_atoms": 0.15, "formation_energy_eV_per_atom": -3.326, "structure_is_from": "the Materials Project"}], "energy_above_that_mixture_meV_per_atom": 1}, "notes_on_the_results": {"notes": ["Through its 5 O, Na1 shares a face with 1 Ti, edges with 2 Na, and corners with 3 Ti and 4 P. Through its 7 O, Na2 shares faces with 2 Ti, edges with 2 Na, 1 Ti and 1 P, and corners with 1 Ti and 3 P. Through its 6 O, Ti1 shares faces with 2 Na, and corners with 2 Na, 2 Ti (Ti–O–Ti 131 to 134°) and 4 P. Through its 6 O, Ti2 shares a face with 1 Na, an edge with 1 Na, and corners with 2 Na, 2 Ti (Ti–O–Ti 131 to 134°) and 4 P. Through its 4 O, P1 shares corners with 4 Na and 4 Ti. Through its 4 O, P2 shares an edge with 1 Na, and corners with 3 Na and 4 Ti.", "The crystal lies 18 meV per atom above another structure of this formula, one from the Materials Project in space group P2_1/c. That structure has a formation energy of −2.807 eV per atom and 11.3 Å³ per atom, and is listed with 32 atoms in its primitive cell. On its own mesh of k-points, that structure's gap is 3.6 eV in r²SCAN. The Materials Project or the COD lists a sample in that space group.", "The TiO₂ in the mixture lies 14 meV per atom below its usual form, which is in space group P4_2/mnm (COD 9001681).", "No moments survive from a start with parallel spins.", "The band gap is direct, at Γ. The conduction bands are as low at the zone-boundary point k = (0, 0.5, 0.5), to within 0.01 eV. Here k is in the reciprocal axes of the conventional cell."]}, "run_times": {"relaxation_and_ground_state": ["The learned potential PET-MAD, first guess at the structure, which DFT may not use (64 atoms): 24 s on 4 vCPUs (AMD EPYC).", "r²SCAN single point, 2 runs (64 atoms): 35 s (12 k-points, spin-polarised) and 66 s (54 k-points) on 16 vCPUs (Intel Xeon).", "r²SCAN relaxation (64 atoms, 12 k-points, 8 steps): 44 s on 16 vCPUs (Intel Xeon).", "r²SCAN single point with band energies, 2 runs (64 atoms, 12 k-points): 38 s (bands at 19 k-points) and 70 s (bands at 39 k-points) on 16 vCPUs (Intel Xeon).", "Together these used 69 vCPU-minutes."]}}